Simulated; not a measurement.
{"formula": "SrNb4O6", "space_group": "P4/mmm", "property": "a calculation that gave no result", "of": {"calculation": "a search for hops corrected by DFT", "settings": {"ion": "O", "by": "vacancy", "directions": 1}}, "method": {"name": "a search for hops corrected by DFT, for the crystal as relaxed in r²SCAN", "program": "UPET 0.3.1, and the DFT code"}, "caution": "The crystal's structure or ground state is in some doubt; see the notes after the results.", "structure": {"cell": {"a": 4.172, "c": 16.238}, "sites": [["Sr", "2g", 0, 0, 0.125], ["Nb", "1c", 0.5, 0.5, 0], ["Nb", "1d", 0.5, 0.5, 0.5], ["Nb", "2h", 0.5, 0.5, 0.2485], ["Nb", "4i", 0, 0.5, 0.3685], ["O", "2e", 0, 0.5, 0.5], ["O", "2f", 0, 0.5, 0], ["O", "2g", 0, 0, 0.3738], ["O", "2h", 0.5, 0.5, 0.119], ["O", "4i", 0, 0.5, 0.2378]], "relaxed_in": "r²SCAN", "starting_structure": "a calculated one from the Materials Project"}, "ground_state": {"method": "r²SCAN", "program": "dft", "energy_above_hull_meV_per_atom": 12, "magnetic_order": "none"}, "notes_on_the_results": {"notes": ["No barrier is given for O by vacancies, since DFT didn't settle the saddle in 10 steps from the learned potential's structure. The search ran in the learned potential PET-OMat, in a supercell of 88 atoms that repeats every 8.3 Å, with the crystal's lattice held. The vacancy is neutral, since the crystal is a metal. As the potential relaxes it in this supercell, without DFT, the vacancy is lowest at O4. It is 0.13 eV higher at O5, 0.19 eV higher at O3, 0.26 eV higher at O2 and 0.32 eV higher at O1. Energies are counted from the vacancy's lowest form, and the potential's values, in the same supercell, are in brackets. Those values and all of the potential's other figures below come from structures that the potential relaxed and DFT didn't. The vacancy's hop calculated in r²SCAN is one from O4 to O2, of 2.84 Å in the ac plane, with its saddle at 1.44 eV (0.80). DFT's steps broke off before they had settled the saddle at 1.44 eV, so that energy is only the last step's, and is no result. The potential's own energies, on structures that it relaxed and DFT didn't, give 0.80 eV in this supercell. Taken as they stand, DFT's give a path in the ab plane at 1.44 eV. That figure comes from a run that broke down, so it is no result. Within one search, any second potential only recalculates the energies, with no atom moved, and its figures aren't given here.", "The remaining notes are on the crystal's structure and ground state.", "Another structure of this formula, in space group P4/mmm too but with its atoms arranged differently, lies 7 meV per atom below the crystal."]}, "run_times": {"this_calculation": ["The learned potential PET-MAD, relaxations and nudged elastic bands for a vacancy's hops, then single points of the smaller cell in PET-OMat (87 atoms, at least 7 paths, minima and saddles relaxed again with 175 atoms): 44 min on 16 vCPUs (AMD EPYC).", "The learned potential PET-OMat, relaxations and nudged elastic bands for a vacancy's hops, then single points of the smaller cell in PET-MAD (87 atoms, at least 8 paths, minima and saddles relaxed again with 175 atoms): 27 min on 16 vCPUs (AMD EPYC).", "The learned potential PET-OMat, finite-difference Hessian to precondition DFT's steps, 2 runs (87 atoms): 78 to 80 s each on 4 vCPUs (AMD EPYC).", "r²SCAN single point, 14 runs (87 atoms, 75 k-points): 2.4 to 4.7 min each on 16 vCPUs (AMD EPYC), summing to 44 min.", "Together these used 31 vCPU-hours."]}}